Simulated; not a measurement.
{"formula": "CsCr3F9", "space_group": "P6/mmm", "property": "Bader charges", "method": {"name": "r²SCAN+U (U = 1 eV on Cr), with Bader's analysis of the density", "program": "our DFT code", "known_error": "In our tests on over 100 crystals, our DFT code's and VASP's mean charges of an element differed by 0.01 e in the median, and by about 0.3 e at most, in perchlorates, where our DFT code's match a calculation with all the electrons."}, "notes": ["A Bader charge is not an oxidation state: in a salt it's usually smaller, and in an alloy it also counts how the atoms share the space.", "Our own script averages the atoms' charges, and gives any maximum of the density on a bond between two like atoms of a non-metal or metalloid to those atoms.", "Electrons between the atoms, as in an electride, count as an atom's unless the density has a maximum there.", "The remaining notes are on the crystal's structure and ground state.", "r²SCAN+U can choose the wrong magnetic order, or give one to a crystal that really has none."], "caution": "The crystal's structure or ground state is in some doubt; see the notes after the results.", "values": {"mean_charges_e": {"Cs": 0.95, "Cr": 1.96, "F": -0.76}, "mean_basin_volumes_Å3": {"Cs": 34.4, "Cr": 8.1, "F": 14.4}}, "structure": {"cell": {"a": 7.428, "c": 3.952}, "sites": [["Cs", "1a", 0, 0, 0], ["Cr", "3g", 0.5, 0, 0.5], ["F", "3f", 0.5, 0, 0], ["F", "6m", 0.2042, 0.4084, 0.5]], "relaxed_in": "r²SCAN+U (U = 1 eV on Cr)", "starting_structure": "a calculated one from the Alexandria database"}, "ground_state": {"method": "r²SCAN+U", "program": "our DFT code", "energy_above_hull_meV_per_atom": 0, "magnetic_order": "ferromagnetic"}, "notes_on_the_results": {"notes": ["The remaining notes are on the crystal's structure and ground state.", "The ground state's Fermi level lies about 0.7 eV above a gap of about 1.5 eV, with 1 electron between them for every 13 atoms.", "The crystal comes out as a metal with its U, which suits insulators: a U favours moments, and an order of charges or orbitals that would open a gap can be missed."]}, "run_times": {"this_property": ["Our DFT code, r²SCAN+U single point with Bader charges (13 atoms, 624 k-points, spin-polarised): 37 s on 16 vCPUs (Intel Xeon)."]}}